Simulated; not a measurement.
{"formula": "C8H20NiO4P2S4", "space_group": "P2_1/c", "property": "electric field gradients and quadrupole couplings", "method": {"name": "r²SCAN+rVV10", "program": "our DFT code", "known_error": "In our tests on 74 crystals, 83 quadrupole couplings of various elements lay typically 10% from the measured ones, and within 25% four times in five, though small ones can be far off."}, "notes": ["The gradients are for atoms at rest. Vzz is the tensor's principal value of largest size. A coupling is the size of eQVzz/h, for the isotope's tabulated quadrupole moment Q (Stone, IAEA, INDC(NDS)-0833, 2021). A site's number counts its element's sites in the structure's order.", "The gradient at Ni is less sure than the known error says. In our repeats of gradients over 0.3 × 10²¹ V/m² that passed our other checks, our DFT code's and VASP's sizes differed by over a quarter at 17 of 48 sites of Ni and 12 of 44 of Ir, against 4% of all others.", "Our tests had no ²H. Where water or a CH₃, NH₃ or NH₄ group turns, a measured coupling is an average, and can be far smaller."], "caution": "Some of these results are doubtful; see the notes after them.", "structure": {"cell": {"a": 10.094, "b": 9.81, "c": 8.712, "beta": 104.54}, "sites": [["Ni", "2a", 0, 0, 0], ["H", "4e", 0.0948, 0.0638, 0.569], ["H", "4e", 0.1455, 0.608, 0.12], ["H", "4e", 0.178, 0.5468, 0.8514], ["H", "4e", 0.2855, 0.0899, 0.4379], ["H", "4e", 0.3369, 0.5817, 0.9868], ["H", "4e", 0.3093, 0.1856, 0.1844], ["H", "4e", 0.3875, 0.7066, 0.3172], ["H", "4e", 0.4282, 0.0477, 0.2208], ["H", "4e", 0.461, 0.7321, 0.6659], ["H", "4e", 0.4916, 0.1579, 0.6443], ["C", "4e", 0.1806, 0.5074, 0.0932], ["C", "4e", 0.2502, 0.5117, 0.9597], ["C", "4e", 0.4036, 0.1458, 0.1612], ["C", "4e", 0.481, 0.7462, 0.2924], ["P", "4e", 0.2393, 0.0575, 0.8957], ["O", "4e", 0.2807, 0.0414, 0.7335], ["O", "4e", 0.3794, 0.1211, 0.9913], ["S", "4e", 0.0753, 0.1751, 0.8844], ["S", "4e", 0.185, 0.6152, 0.4849]], "relaxed_in": "r²SCAN+rVV10", "starting_structure": "a measured one from the Crystallography Open Database"}, "values": {"sites": {"Ni": {"Vzz_1e21_V_per_m2": -20.5, "asymmetry": 0.08, "isotope": "61Ni", "quadrupole_coupling_size_MHz": 80.3, "highest_NQR_line_MHz": 40.2}, "H1": {"Vzz_1e21_V_per_m2": 2.66, "asymmetry": 0.09, "isotope": "2H", "quadrupole_coupling_size_MHz": 0.184, "highest_NQR_line_MHz": 0.142}, "H2": {"Vzz_1e21_V_per_m2": 2.64, "asymmetry": 0.09, "isotope": "2H", "quadrupole_coupling_size_MHz": 0.183, "highest_NQR_line_MHz": 0.141}, "H3": {"Vzz_1e21_V_per_m2": 2.75, "asymmetry": 0.03, "isotope": "2H", "quadrupole_coupling_size_MHz": 0.19, "highest_NQR_line_MHz": 0.144}, "H4": {"Vzz_1e21_V_per_m2": 2.81, "asymmetry": 0.03, "isotope": "2H", "quadrupole_coupling_size_MHz": 0.194, "highest_NQR_line_MHz": 0.147}, "H5": {"Vzz_1e21_V_per_m2": 2.83, "asymmetry": 0.03, "isotope": "2H", "quadrupole_coupling_size_MHz": 0.195, "highest_NQR_line_MHz": 0.148}, "H6": {"Vzz_1e21_V_per_m2": 2.63, "asymmetry": 0.1, "isotope": "2H", "quadrupole_coupling_size_MHz": 0.182, "highest_NQR_line_MHz": 0.141}, "H7": {"Vzz_1e21_V_per_m2": 2.81, "asymmetry": 0.02, "isotope": "2H", "quadrupole_coupling_size_MHz": 0.194, "highest_NQR_line_MHz": 0.147}, "H8": {"Vzz_1e21_V_per_m2": 2.69, "asymmetry": 0.09, "isotope": "2H", "quadrupole_coupling_size_MHz": 0.186, "highest_NQR_line_MHz": 0.144}, "H9": {"Vzz_1e21_V_per_m2": 2.8, "asymmetry": 0.03, "isotope": "2H", "quadrupole_coupling_size_MHz": 0.194, "highest_NQR_line_MHz": 0.147}, "H10": {"Vzz_1e21_V_per_m2": 2.83, "asymmetry": 0.04, "isotope": "2H", "quadrupole_coupling_size_MHz": 0.196, "highest_NQR_line_MHz": 0.149}, "C1": {"Vzz_1e21_V_per_m2": 5.47, "asymmetry": 0.09}, "C2": {"Vzz_1e21_V_per_m2": 0.8, "asymmetry": 0.17}, "C3": {"Vzz_1e21_V_per_m2": 5.47, "asymmetry": 0.07}, "C4": {"Vzz_1e21_V_per_m2": 0.81, "asymmetry": 0.15}, "P": {"Vzz_1e21_V_per_m2": -2.45, "asymmetry": 0.35}, "O1": {"Vzz_1e21_V_per_m2": 14.5, "asymmetry": 0.71, "Vzz_axis": "at 23° to its shortest bond (to C)", "isotope": "17O", "quadrupole_coupling_size_MHz": 8.96, "highest_NQR_line_MHz": 2.49}, "O2": {"Vzz_1e21_V_per_m2": 14.5, "asymmetry": 0.72, "Vzz_axis": "at 24° to its shortest bond (to C)", "isotope": "17O", "quadrupole_coupling_size_MHz": 8.99, "highest_NQR_line_MHz": 2.49}, "S1": {"Vzz_1e21_V_per_m2": 14.3, "asymmetry": 0.9, "isotope": "33S", "quadrupole_coupling_size_MHz": 23.9, "highest_NQR_line_MHz": 13.5}, "S2": {"Vzz_1e21_V_per_m2": 14.4, "asymmetry": 0.88, "isotope": "33S", "quadrupole_coupling_size_MHz": 24.2, "highest_NQR_line_MHz": 13.6}}}, "ground_state": {"method": "r²SCAN+rVV10", "program": "our DFT code", "energy_above_hull_meV_per_atom": 96, "magnetic_order": "none"}, "notes_on_the_results": {"notes": ["By Löwdin's projections, O1's p orbital along the axis of Vzz holds 1.35 electrons, and the two across it 1.76 each on average; O2's p orbital along the axis of Vzz holds 1.35 electrons, and the two across it 1.76 each on average. These counts move charge from anions to cations, so they compare only between sites with like neighbours, and to about 0.03 electron. In our tests such counts followed large changes of a gradient, but not always those of about 10%.", "Where the asymmetry is near 1, Vzz's sign and axis say little.", "The remaining notes are on the crystal's structure and ground state.", "Its volume ends 9% smaller than in the measured structure from which it began. The calculation leaves out thermal and zero-point expansion.", "In our tests on crystals of molecules, so narrow a gap in r²SCAN+rVV10 was typically 40 to 50% narrower than HSE06's."]}, "run_times": {"this_property": ["Our DFT code, r²SCAN+rVV10 single point with electric field gradients (78 atoms, 48 k-points): 31 s on 16 vCPUs (Intel Xeon).", "Our DFT code, r²SCAN+rVV10 single point (78 atoms, 48 k-points): 39 s on 16 vCPUs (Intel Xeon).", "Together these used 19 vCPU-minutes."]}}